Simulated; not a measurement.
{"formula": "ScTiAl6", "space_group": "P-6m2", "property": "optical response and colour of a metal", "method": {"name": "r²SCAN", "program": "dft", "known_error": "In our tests on 21 metals, its reflectance near 633 nm missed the measured one by 4 percentage points in the median, but by 19 to 28 in copper, TiN and AuAl₂, and in an earlier test by 38 in VN."}, "notes": ["The spectrum is that of independent particles, without local fields or spin–orbit coupling. The free electrons' damping isn't calculated, but taken as 0.1 eV. The transitions between bands are smeared by 0.1 eV, and their lifetimes, which would smooth peaks and dips, are left out.", "A reflectance is a flat surface's at normal incidence, and the colour is that of its mirror reflection in daylight. They and ε are means over polarisations. The film is free-standing and has that mean ε, and the sunlight is AM1.5G. The sphere is far smaller than the wavelength, and a value for a range is a mean over photon energy.", "The lowest plasmon is taken as the first energy at which ε₁ rises through zero with an ε₂ under 2, or under 5 if that zero is sharp. The strongest peak of energy loss can lie far higher. Over 8 eV ε₁ often grazes zero, so the plasmon can be many eV wide, and another zero could have counted. Its energy hasn't been tested against measurement."], "caution": "The crystal's structure or ground state is in some doubt; see the notes after the results.", "structure": {"cell": {"a": 5.672, "c": 4.688}, "sites": [["Sc", "1a", 0, 0, 0], ["Ti", "1d", "1/3", "2/3", 0.5], ["Al", "3j", 0.5003, 0.4997, 0], ["Al", "3k", 0.826, 0.174, 0.5]], "relaxed_in": "r²SCAN", "starting_structure": "a calculated one from the Open Quantum Materials Database"}, "values": {"unscreened_plasma_energy_of_free_electrons_eV": 3.76, "least_unscreened_plasma_energy_over_polarisations_eV": 3.23, "polarisation_of_plasmon_and_onset": "across c", "lowest_plasmon_eV": 16.13, "interband_onset_eV": null, "reflectance_percent": {"450 nm": 57, "550 nm": 57, "633 nm": 57, "650 nm": 56}, "permittivity_at_633_nm": {"ε1": 6.0, "ε2": 29}, "interband_ε2": {"0.5 eV": 61, "0.75 eV": 63, "1 eV": 35, "1.25 eV": 21, "1.5 eV": 27, "2 eV": 29, "3 eV": 23, "5 eV": 13}, "colour_CIELAB": {"L*": 80, "a*": 0, "b*": 0, "C*": 1}, "sunlight_absorbed_by_an_opaque_piece_percent": 41, "daylight_through_a_10_nm_film_percent": 16, "width_of_hyperbolic_range_eV": 0.0, "absorption_of_a_small_sphere_in_water_um2_per_um3": {"400 to 700 nm": 10, "700 to 1350 nm": 4.7}, "mean_interband_ε2_from_800_to_2500_nm": 40}, "ground_state": {"method": "r²SCAN", "program": "dft", "energy_above_hull_meV_per_atom": 80, "magnetic_order": "none"}, "notes_on_the_results": {"notes": ["The free electrons' plasma energy is 3.76 eV (4.0 across c and 3.2 along c). The plasmon is given for light polarised across c, where the crystal conducts best. That polarisation's ε₁ first rises through zero at 1.15 eV, but with an ε₂ of 21 that is too damped to count as a plasmon. The lowest zero that is sharp, or has little loss, is the plasmon at 16.13 eV.", "Up to 8 eV, the mean ε₂ of the transitions between bands has a local peak of 29 at 2.0 eV. For light polarised across c, the ε₂ of the transitions between bands is already over 1 at 0.3 eV, the lowest energy that is looked at, so no onset is given. A clear window, in which it stays under 1 just above the plasmon, is looked for only where the plasmon lies under 5 eV.", "The absorption of a small sphere of it in water has no strong, clear peak between 0.5 and 5 eV, but rises to 37 μm² per μm³ by 5 eV. The sphere's plasmon needs ε₁ near −3.5 and a small ε₂.", "From 0.50 eV to 0.83 eV, ε₁ is negative for one polarisation and positive for another, and that is the widest of several such stretches. But to count as hyperbolic it has to be larger in size than ε₂ in both, and no such range is 0.05 eV wide. Within that stretch it comes nearest at 0.75 eV, where ε is −15 + 57i across c and 21 + 83i along c.", "The remaining notes are on the crystal's structure and ground state.", "Another structure of this formula, one from Alexandria in space group P4/mmm, lies 64 meV per atom below the crystal."]}, "run_times": {"this_property": ["r²SCAN single point with independent-particle optics (8 atoms, 576 k-points, 72 bands, k·p interpolation between the k-points): 74 s on 4 vCPUs (Intel Xeon)."]}}